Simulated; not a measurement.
{"formula": "V3S", "space_group": "P4_2/nbc", "property": "pair of antisites", "of": {"defect": "S and V on each other's sites", "charge": 0}, "method": {"name": "r²SCAN supercell, relaxed in a fixed cell", "program": "dft", "known_error": "It wasn't checked against measurement; in seven tests a larger cell changed it by up to 0.34 eV, and may change it by more where the two atoms aren't neighbours or leave their sites."}, "notes": ["Two nearby atoms of unlike elements, from among S and V, were exchanged in a supercell of 96 atoms that repeats every 9.3 Å, and all atoms were relaxed in the fixed cell.", "An element's sites are numbered in the order in which the structure lists them."], "structure": {"origin_choice": 2, "cell": {"a": 9.277, "c": 4.624}, "sites": [["V", "8h", 0.6026, 0.25, 0], ["V", "8j", 0.0471, 0.0471, 0.25], ["V", "8j", 0.6603, 0.6603, 0.25], ["S", "8i", 0.541, 0.25, 0.5]], "relaxed_in": "r²SCAN", "starting_structure": "a calculated one from the Materials Project"}, "values": {"energy_to_exchange_two_nearby_atoms_eV": 3.38}, "ground_state": {"method": "r²SCAN", "program": "dft", "energy_above_hull_meV_per_atom": 32, "magnetic_order": "none"}, "notes_on_the_results": {"notes": ["The cheapest pair is S–V2 (2.35 Å), whose exchange takes 3.38 eV.", "The mean distance to the atoms that were nearest to each site goes from 2.36 to 2.39 Å with V on S's site (7 V and 1 S, which end at 2.22 to 2.56 Å) and from 2.53 to 2.62 Å with S on V2's site (5 V and 1 S, which end at 2.22 to 2.87 Å). The only distance that shortens by 0.4 Å or more, to under 3.6 Å, is S–V, from 2.91 to 2.41 Å.", "A learned potential (PET-OMat) finds the crystal itself ready to distort, which may be its own error, so DFT started from the undistorted crystal. Other minima weren't looked for, and one may be lower. Also relaxed: S–V3 (2.35 Å), 0.01 eV higher; S–V1 (2.37 Å), 0.27 eV higher. Part of that comparison is only on the relaxation's coarser k-points. The relaxation kept any symmetry that the pair has, which may be all that stops its atoms from going back."]}, "run_times": {"this_property": ["The learned potential PET-OMat, relaxations of a supercell with an antisite pair (96 atoms, 3 defect positions): 54 s on 16 vCPUs (AMD EPYC).", "r²SCAN relaxation in a fixed cell, 4 runs (96 atoms, 18 k-points): from 3.2 min (5 steps) to 6.9 min (13 steps) on 16 vCPUs (AMD EPYC), summing to 18 min.", "r²SCAN single point, 9 runs: from 31 s (32 atoms, 450 k-points) to 13 min (96 atoms, 150 k-points) on 16 vCPUs (AMD EPYC), summing to 57 min.", "r²SCAN single point (32 atoms, 54 k-points): 21 s on 4 vCPUs (AMD EPYC).", "Together these used 20 vCPU-hours.", "Its runs, timed or not, include those on the perfect crystal."]}}